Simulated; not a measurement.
{"formula": "Au3Sb", "space_group": "Cmcm", "property": "band gap", "method": {"name": "HSE06, without phonons or spin–orbit coupling, but for the values that name the coupling", "program": "dft", "known_error": "In our tests HSE06 closed several narrow gaps, of up to 0.3 eV, and an optical one of 0.75 eV. A zero can also be false where the real crystal has a lower symmetry."}, "values": {"band_gap_eV": 0.0, "band_gap_with_spin_orbit_eV": 0.0}, "structure": {"cell": {"a": 6.927, "b": 9.891, "c": 4.629}, "sites": [["Au", "4c", 0, 0.1901, 0.25], ["Au", "8g", 0.2098, 0.9166, 0.25], ["Sb", "4c", 0, 0.6451, 0.25]], "relaxed_in": "r²SCAN", "starting_structure": "a calculated one from the Alexandria database"}, "ground_state": {"method": "r²SCAN", "program": "dft", "energy_above_hull_meV_per_atom": 116, "band_gap_eV": 0.0, "band_gap_with_spin_orbit_eV": 0.0, "magnetic_order": "none"}, "notes_on_the_results": {"notes": ["When HSE06 is made self-consistent with spin–orbit coupling, there is still no gap.", "The remaining notes are on the crystal's structure and ground state.", "Another structure of this formula, one from Alexandria in space group Pnma, lies 47 meV per atom below the crystal."]}, "run_times": {"this_property": ["HSE06 single point with band energies (8 atoms, 90 k-points, bands at 9 k-points): 14 s on 16 vCPUs (AMD EPYC).", "r²SCAN+SOC single point with band energies (8 atoms, 192 k-points, with a search for the band edges over many further k-points): 22 s on 16 vCPUs (Intel Xeon).", "HSE06+SOC single point with band energies (8 atoms, 90 k-points, bands at 3 k-points): 2.6 min on 32 vCPUs (Intel Xeon).", "Together these used 92 vCPU-minutes."]}}